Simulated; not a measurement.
{"formula": "Tl3CrSn2Se6", "space_group": "C2/m", "property": "relaxed structure and formation energy", "method": {"name": "r²SCAN+rVV10", "program": "our DFT code"}, "notes": ["A learned potential took the relaxation's first steps, and DFT finished it. No distortion of lower symmetry was looked for, except any that an order of spins or orbitals brings, so the crystal may be unstable against one.", "The values with spin–orbit coupling rest on a further run, with no atom moved and the spins started along c. All the others leave it out. In our tests on six compounds, our DFT code and VASP differed by 0.01 eV per atom on average in the coupling's effect on the formation energy.", "The hull is built from a list of measured and predicted phases of these elements, in the same method. Most of those were relaxed by a learned potential and then loosely by DFT, which in a few left the potential's cell as it was.", "In our tests the cohesive energies of 22 transition metals missed by 0.4 eV per atom on average, and a compound carries its elements' errors in proportion.", "Without spin–orbit coupling, which lowers free atoms of Tl, Pb, Bi and Po, the cohesive energy is too high.", "The states at the Fermi level are averaged over about 0.1 eV.", "A label such as Tl1 counts that element's sites, in the structure's order.", "Our list of phases has no other structure of this formula, so none was compared.", "Without a U, r²SCAN+rVV10 can turn an insulating sulfide or selenide with moments into a metal, as r²SCAN did GaV₄S₈ in our tests, though most such metals had no gap in HSE06 either.", "r²SCAN+rVV10 can give a metal moments that are too large, or that the real one lacks, and can choose the wrong order."], "caution": "Some of these results are doubtful; see the notes after them.", "structure": {"cell": {"a": 6.904, "b": 11.875, "c": 7.902, "beta": 106.41}, "sites": [["Tl", "2a", 0, 0, 0], ["Tl", "4g", 0, 0.3222, 0], ["Cr", "2d", 0, 0.5, 0.5], ["Sn", "4h", 0, 0.1659, 0.5], ["Se", "4i", 0.2633, 0, 0.7024], ["Se", "8j", 0.215, 0.3481, 0.6931]], "relaxed_in": "r²SCAN+rVV10", "before_relaxation": {"source": "a calculated one from the Alexandria database", "space_group": "C2/m", "cell": {"a": 7.04, "b": 12.125, "c": 7.906, "beta": 106.81}, "sites": [["Tl", "2a", 0, 0, 0], ["Tl", "4g", 0, 0.3247, 0], ["Cr", "2d", 0, 0.5, 0.5], ["Sn", "4h", 0, 0.1661, 0.5], ["Se", "4i", 0.2678, 0, 0.6997], ["Se", "8j", 0.2122, 0.351, 0.6915]]}}, "values": {"formation_energy_eV_per_atom": -0.543, "energy_above_hull_meV_per_atom": 20, "cohesive_energy_eV_per_atom": 3.37, "band_gap_eV": 0.0, "states_at_fermi_level_per_eV_per_atom": 0.32, "unenhanced_sommerfeld_coefficient_mJ_per_K2_per_mol_of_atoms": 0.75, "density_g_per_cm3": 7.36, "volume_Å3_per_atom": 25.89, "magnetic_order": "ferromagnetic", "kind_of_order_is_decided_in_this_method": false, "net_moment_μB_per_formula_unit": 2.03, "formation_energy_with_spin_orbit_eV_per_atom": -0.51, "band_gap_with_spin_orbit_eV": 0.0, "states_at_fermi_level_with_spin_orbit_per_eV_per_atom": 0.31, "dimensions_of_bonding": 3, "is_polar": false, "nearest_neighbours_Å": {"Cr–Se": 2.55, "Sn–Se": 2.81, "Tl–Se": 3.2}, "neighbours": {"Tl1": "6 Se (4 at 3.21 and 2 at 3.35 Å)", "Tl2": "6 Se (2 at 3.20, 2 at 3.24 and 2 at 3.34 Å)", "Cr": "6 Se (4 at 2.55 and 2 at 2.59 Å) [CrSe₆ octahedron]", "Sn": "6 Se (2 at 2.81, 2 at 2.82 and 2 at 2.85 Å) [SnSe₆ octahedron, angles 80 to 95°]", "Se1": "1 Cr at 2.59 Å, 2 Sn at 2.85 Å and 3 Tl (2 at 3.24 and 1 at 3.35 Å)", "Se2": "1 Cr at 2.55 Å, 2 Sn at 2.81 and 2.82 Å and 3 Tl (1 at 3.20, 1 at 3.21 and 1 at 3.34 Å)"}, "shortest_distances_of_other_pairs_Å": {"Tl–Tl": 3.83, "Sn–Sn": 3.94, "Cr–Sn": 3.97}, "lowest_mixture_of_other_formulas": [{"formula": "Tl2SnSe3", "space_group": "Pnma", "share_of_atoms": 0.333, "formation_energy_eV_per_atom": -0.482, "structure_is_from": "the Materials Project"}, {"formula": "TlCr3Se5", "space_group": "C2/m", "share_of_atoms": 0.25, "formation_energy_eV_per_atom": -0.804, "structure_is_from": "the Materials Project"}, {"formula": "Tl4SnSe4", "space_group": "P2_1/c", "share_of_atoms": 0.25, "formation_energy_eV_per_atom": -0.487, "structure_is_by_analogy": true}, {"formula": "SnSe", "space_group": "Pnma", "share_of_atoms": 0.167, "formation_energy_eV_per_atom": -0.478, "structure_is_from": "the Materials Project"}], "energy_above_that_mixture_meV_per_atom": 20}, "notes_on_the_results": {"notes": ["Through its 6 Se, each Tl shares edges with 6 Tl, 2 Cr and 4 Sn, and corners with 2 Cr and 4 Sn. Through its 6 Se, Cr shares edges with 6 Tl and 6 Sn, and corners with 6 Tl. Through its 6 Se, Sn shares edges with 6 Tl, 3 Cr and 3 Sn, and corners with 6 Tl.", "The formation energy is relative to hcp Tl, antiferromagnetic bcc Cr, grey Sn and trigonal Se.", "The magnetic order is undecided, since the lowest states are too close to rank with confidence."], "on_the_method": {"known_error": "On compounds with a large volume per atom in our tests, it missed measured formation enthalpies by 0.06 eV per atom and volumes by 1.7% on average. Its competing phases and elements may have used any of our builds. Put on one zero, their energies agreed within 0.13 meV per atom in nine of ten, but about one magnetic run in fifty ended in another state."}}, "run_times": {"relaxation_and_ground_state": ["The learned potential PET-OMat, first guess at the structure, which DFT may not use (12 atoms): 12 s on 4 vCPUs (AMD EPYC).", "Our DFT code, r²SCAN+rVV10 single point, 2 runs (12 atoms): 14 s (30 k-points, spin-polarised) and 18 s (100 k-points, light settings) on 4 vCPUs (Intel Xeon).", "Our DFT code, r²SCAN+rVV10 single point, 10 runs (spin-polarised, light settings): from 11 s (12 atoms, 100 k-points) to 31 s (24 atoms, 64 k-points) on 16 vCPUs, summing to 3.3 min.", "Our DFT code, r²SCAN+rVV10 relaxation, 5 runs (spin-polarised): from 33 s (12 atoms, 135 k-points, 6 steps) to 2.9 min (48 atoms, 84 k-points, 4 steps) on 16 vCPUs (Intel Xeon), summing to 6.9 min.", "Our DFT code, r²SCAN+rVV10 single point with band energies (12 atoms, 336 k-points, bands at 219 k-points, spin-polarised): 60 s on 16 vCPUs (Intel Xeon).", "Our DFT code, r²SCAN+rVV10 single point with density of states (12 atoms, 63 k-points, 504-point k-mesh for the density of states, spin-polarised): 20 s on 16 vCPUs (Intel Xeon).", "Our DFT code, r²SCAN+rVV10+SOC single point with density of states (12 atoms, 63 k-points, 504-point k-mesh for the density of states): 94 s on 16 vCPUs (Intel Xeon).", "Together these used 3.5 vCPU-hours."]}}